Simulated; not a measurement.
{"material": "amorphous SiO₂/largely crystalline HfO₂ with an oxide layer of 50% Ba and 50% Li", "family": "dipole layers between amorphous silica and largely crystalline hafnia", "design": {"dopant": "Li", "codopant": "Ba", "share": 50}, "added_cations_1e14_per_cm2": {"Ba": 3.63, "Li": 3.63}, "method": "Learned potentials made this structure. NEP89 quenched the two films, and PET-MAD relaxed them, and then, with every mass set to 25 u, melted the middle of the stack at 5000 K, held it at 3200 K for 4.5 ps, cooled it to 1400 K in 9 ps and then to 100 K, and relaxed it. r²SCAN at 500 eV (PAW, Γ point, dipole correction) then relaxed it for up to 12 steps, towards 0.12 eV/Å. Atoms tagged 0 stayed where the potentials put them, and those tagged 2 moved as one body. The undoped stacks' and crystalline oxides' values were calculated beforehand in the DFT code, with the same PAW files. A threshold shift is the vacuum step of a blank, which is the same stack with a layer of HfO₂, less this stack's.", "check_against_measurements": "This method missed its check: for six elements, differences between mean shifts were 0.32 V off, where 0.25 was allowed and predicting no change gives 0.44. That supports a large change's direction, and not its size. The other quantities are unchecked. No measured shift was compared for Ba. No measured shift was compared for Li.", "limits": "There is no silicon channel, gate metal or fixed charge, and the layer was put at the interface by hand. The potentials have no explicit long-range electrostatics. PET-MAD's energies favour large dipoles more than r²SCAN's do, so it probably exaggerates differences between layers. The slab's free faces can set its gap. The melt's height is fixed by an assumed volume for each oxide, which the added thickness mostly repeats.", "note": "This is one small glass. Its step scatters from glass to glass by 0.6 to 1.2 V, depending on the layer, so only the mean of many is a prediction. A state's shares are as the DFT code divides it among the atoms, and another division would give other shares.", "zero_of_the_shifts": "The blank only adds HfO₂ to HfO₂, which should shift nothing, yet its vacuum step lies 0.26 ± 0.05 V from that of the stack with no layer, for an unknown cause. So the zero of these shifts is unsure by about that much, and those from the blank were mostly more negative than the measured ones.", "threshold_shift_of_all_cells_V": {"mean": -1.158, "standard_error": 0.077, "cells": 126, "mean_from_the_stack_with_no_layer": -0.893}, "r2SCAN": {"vacuum_step_hafnia_less_silica_eV": 1.393, "slab_gap_eV": 3.784, "highest_filled_state_shares": {"Si": 0.0, "O": 0.94, "Hf": 0.05, "Li": 0.0, "Ba": 0.0}, "lowest_empty_state_shares": {"Si": 0.22, "O": 0.68, "Hf": 0.02, "Li": 0.03, "Ba": 0.05}, "threshold_shift_V": -1.789, "largest_force_left_eV_per_angstrom": 0.085, "dopants": {"Ba": {"effective_coordination_number": 5.96, "oxygen_bond_angstrom": 2.726, "share_of_its_oxygens_on_Si": 0.68, "share_of_its_oxygens_on_Hf": 0.68}, "Li": {"effective_coordination_number": 3.8, "oxygen_bond_angstrom": 2.022, "share_of_its_oxygens_on_Si": 0.5, "share_of_its_oxygens_on_Hf": 0.56}}, "Si_O_Si_bridges": 41, "oxygens_on_one_Si": 14, "O_O_bonds": 0}, "structure_from_the_learned_potentials": {"cell_angstrom": [10.5, 10.5, 30.0], "elements": "Si O O Si Si Si Si O O Si Si O Si O O O O O O Si O O Si O O O O Si O Si O Si O O O O O O Si O O O Si O Si O Si Si O Si O Si Si O O Si O O O O O O O Si O Si O O O O O O O O O O Hf O O O O O O Hf Hf O Hf Hf Hf Hf O Hf O O Hf Hf Hf O O O O O O Hf Hf O O O O O O O Hf O O Hf O O O O O Hf O Hf O O O O O O O Hf O Hf O Hf Hf O O O Hf O Hf Hf Li Ba O Ba O Li O Ba Ba Li Li O O O", "tags": "11100111110010101000110110011010100010101011100001110010100110110111010111121121121111111211121121112122112111212211122121112212122112112111221111111111111111", "positions_angstrom": [[10.329, 9.024, 13.863], [3.177, 5.316, 10.325], [1.931, 8.926, 10.646], [3.596, 3.694, 6.821], [5.059, 10.08, 8.641], [3.59, 6.101, 11.64], [3.393, 5.587, 17.816], [10.348, 9.594, 12.279], [6.8, 6.408, 12.302], [0.902, 6.078, 13.199], [6.963, 6.134, 8.408], [6.933, 4.547, 8.699], [0.916, 10.08, 11.128], [4.485, 0.013, 5.43], [4.218, 7.47, 11.089], [4.47, 0.942, 7.945], [1.726, 0.882, 11.532], [0.477, 1.61, 8.088], [4.698, 9.013, 7.493], [1.615, 8.083, 7.28], [9.639, 3.452, 14.271], [10.454, 5.952, 9.473], [4.222, 6.594, 6.774], [8.785, 4.206, 10.49], [5.437, 6.968, 14.447], [10.227, 4.294, 7.43], [6.672, 10.283, 8.807], [3.513, 8.948, 11.161], [0.017, 5.33, 12.089], [5.058, 1.201, 6.428], [6.658, 2.842, 10.928], [3.952, 9.093, 6.029], [10.226, 10.428, 9.994], [4.401, 7.62, 5.493], [2.312, 8.982, 6.071], [0.42, 6.954, 7.207], [2.697, 4.093, 17.738], [8.428, 6.353, 7.706], [3.003, 3.879, 9.648], [5.656, 6.439, 7.516], [0.257, 7.432, 13.785], [4.059, 3.789, 8.368], [2.6, 2.123, 12.157], [3.318, 2.795, 10.805], [7.5, 3.411, 9.709], [4.502, 2.638, 5.977], [7.608, 0.792, 7.908], [0.862, 3.185, 7.905], [8.03, 2.126, 8.78], [7.3, 7.426, 11.177], [8.893, 7.013, 11.071], [9.621, 5.582, 10.785], [9.959, 5.845, 7.946], [2.048, 3.235, 6.805], [3.537, 9.405, 12.666], [10.395, 0.1, 8.342], [6.736, 7.039, 9.714], [1.39, 3.783, 9.332], [3.802, 5.15, 6.173], [4.376, 9.826, 10.078], [3.864, 1.992, 13.104], [8.996, 0.065, 7.479], [2.117, 6.553, 17.439], [0.774, 3.438, 14.248], [0.916, 9.347, 8.081], [5.875, 5.779, 13.449], [6.586, 4.503, 14.125], [4.575, 5.193, 12.577], [6.688, 1.162, 6.592], [1.196, 5.039, 14.41], [2.917, 7.122, 7.689], [2.334, 6.507, 12.587], [3.577, 8.059, 21.07], [10.453, 5.461, 19.272], [1.343, 9.532, 17.578], [6.801, 0.338, 24.569], [5.974, 7.127, 16.521], [1.449, 1.84, 17.889], [8.731, 6.114, 22.929], [7.416, 4.478, 19.11], [4.388, 1.521, 17.788], [9.995, 4.074, 22.188], [6.961, 3.039, 16.613], [8.153, 0.03, 15.905], [0.633, 3.792, 18.228], [9.537, 7.569, 17.626], [3.089, 1.987, 19.17], [5.109, 7.697, 19.919], [0.211, 2.396, 21.189], [5.328, 5.914, 23.439], [8.724, 6.946, 20.518], [5.568, 2.292, 21.531], [4.032, 0.903, 20.583], [3.641, 9.505, 23.397], [5.017, 10.15, 17.212], [10.352, 6.072, 21.499], [7.667, 7.692, 22.223], [4.341, 3.36, 20.129], [9.134, 10.11, 19.94], [9.424, 3.971, 17.138], [6.713, 4.915, 24.413], [7.45, 1.182, 14.506], [0.433, 7.615, 22.693], [5.561, 9.956, 23.379], [0.81, 7.809, 18.338], [6.735, 8.631, 20.754], [7.475, 2.78, 22.48], [5.937, 6.364, 21.502], [6.833, 1.922, 19.884], [4.068, 5.948, 19.252], [2.053, 2.577, 22.314], [1.505, 2.497, 15.298], [2.805, 0.649, 22.142], [6.126, 7.985, 23.549], [4.398, 8.198, 17.237], [8.457, 6.182, 18.605], [1.647, 3.514, 20.012], [6.446, 0.37, 21.762], [4.687, 4.201, 22.416], [7.678, 5.934, 16.357], [3.574, 6.646, 23.941], [2.946, 4.178, 21.496], [9.868, 0.74, 16.489], [7.156, 10.376, 19.8], [8.609, 9.371, 22.84], [9.953, 0.906, 22.284], [9.762, 2.547, 19.35], [8.965, 2.501, 24.518], [6.617, 7.088, 18.467], [1.901, 5.74, 21.907], [4.521, 1.392, 22.966], [8.087, 4.179, 15.552], [7.282, 8.968, 11.51], [8.243, 1.03, 23.4], [3.464, 0.012, 15.88], [10.3, 9.414, 21.553], [8.367, 4.157, 23.614], [1.449, 0.892, 20.402], [0.664, 8.035, 20.257], [7.237, 0.504, 17.738], [2.524, 7.773, 22.697], [1.519, 9.704, 22.445], [7.892, 2.739, 18.394], [1.405, 0.57, 16.253], [9.032, 9.093, 10.923], [5.822, 9.884, 13.422], [0.982, 9.812, 14.629], [8.686, 1.921, 12.432], [5.321, 9.625, 19.103], [0.091, 0.52, 18.82], [8.874, 9.219, 14.457], [2.872, 8.028, 15.123], [4.332, 2.997, 15.607], [5.662, 4.889, 19.86], [5.053, 3.035, 11.854], [4.549, 5.593, 16.649], [6.448, 9.181, 15.985], [1.337, 3.008, 12.751]]}, "structure_after_r2SCAN": {"cell_angstrom": [10.5, 10.5, 30.0], "elements": "Si O O Si Si Si Si O O Si Si O Si O O O O O O Si O O Si O O O O Si O Si O Si O O O O O O Si O O O Si O Si O Si Si O Si O Si Si O O Si O O O O O O O Si O Si O O O O O O O O O O Hf O O O O O O Hf Hf O Hf Hf Hf Hf O Hf O O Hf Hf Hf O O O O O O Hf Hf O O O O O O O Hf O O Hf O O O O O Hf O Hf O O O O O O O Hf O Hf O Hf Hf O O O Hf O Hf Hf Li Ba O Ba O Li O Ba Ba Li Li O O O", "tags": "11100111110010101000110110011010100010101011100001110010100110110111010111121121121111111211121121112122112111212211122121112212122112112111221111111111111111", "positions_angstrom": [[10.415, 9.059, 13.902], [3.218, 5.271, 10.38], [1.965, 8.918, 10.633], [3.596, 3.694, 6.821], [5.059, 10.08, 8.641], [3.625, 6.089, 11.684], [3.534, 5.623, 17.85], [10.412, 9.582, 12.297], [6.837, 6.308, 12.235], [0.926, 6.102, 13.217], [6.963, 6.134, 8.408], [6.933, 4.547, 8.699], [0.95, 10.069, 11.129], [4.485, 0.013, 5.43], [4.25, 7.447, 11.092], [4.47, 0.942, 7.945], [1.751, 0.878, 11.526], [0.477, 1.61, 8.088], [4.698, 9.013, 7.493], [1.615, 8.083, 7.28], [9.743, 3.44, 14.311], [10.472, 5.952, 9.467], [4.222, 6.594, 6.774], [8.805, 4.224, 10.476], [5.584, 6.998, 14.447], [10.227, 4.294, 7.43], [6.672, 10.283, 8.807], [3.544, 8.926, 11.167], [0.023, 5.359, 12.106], [5.058, 1.201, 6.428], [6.679, 2.849, 10.932], [3.952, 9.093, 6.029], [10.249, 10.419, 9.995], [4.401, 7.62, 5.493], [2.312, 8.982, 6.071], [0.42, 6.954, 7.207], [2.846, 4.128, 17.794], [8.428, 6.353, 7.706], [3.009, 3.859, 9.666], [5.656, 6.439, 7.516], [0.29, 7.448, 13.83], [4.059, 3.789, 8.368], [2.649, 2.094, 12.165], [3.339, 2.745, 10.783], [7.516, 3.421, 9.715], [4.502, 2.638, 5.977], [7.608, 0.792, 7.908], [0.862, 3.185, 7.905], [8.03, 2.126, 8.78], [7.307, 7.407, 11.178], [8.912, 7.039, 11.046], [9.64, 5.603, 10.79], [9.959, 5.845, 7.946], [2.048, 3.235, 6.805], [3.573, 9.387, 12.665], [10.395, 0.1, 8.342], [6.751, 7.058, 9.696], [1.39, 3.783, 9.332], [3.802, 5.15, 6.173], [4.385, 9.808, 10.067], [3.929, 1.954, 13.088], [8.996, 0.065, 7.479], [2.256, 6.591, 17.49], [0.876, 3.445, 14.273], [0.916, 9.347, 8.081], [5.961, 5.767, 13.474], [6.702, 4.509, 14.156], [4.599, 5.207, 12.661], [6.688, 1.162, 6.592], [1.258, 5.058, 14.412], [2.917, 7.122, 7.689], [2.344, 6.528, 12.573], [3.721, 8.092, 21.143], [10.594, 5.537, 19.318], [1.468, 9.551, 17.603], [6.934, 0.39, 24.642], [6.114, 7.161, 16.556], [1.581, 1.868, 17.931], [8.864, 6.167, 23.002], [7.578, 4.542, 19.164], [4.503, 1.535, 17.85], [10.128, 4.126, 22.261], [7.1, 3.098, 16.697], [8.248, 0.086, 15.951], [0.773, 3.847, 18.298], [9.661, 7.643, 17.701], [3.226, 2.025, 19.247], [5.268, 7.713, 20.025], [0.346, 2.455, 21.275], [5.462, 5.967, 23.512], [8.87, 7.014, 20.595], [5.7, 2.355, 21.612], [4.174, 0.953, 20.654], [3.775, 9.558, 23.47], [5.142, 10.169, 17.268], [10.486, 6.122, 21.596], [7.801, 7.745, 22.296], [4.469, 3.412, 20.199], [9.248, 10.202, 20.022], [9.591, 3.998, 17.16], [6.846, 4.968, 24.486], [7.466, 1.218, 14.567], [0.566, 7.668, 22.766], [5.694, 10.009, 23.452], [0.943, 7.84, 18.408], [6.882, 8.69, 20.823], [7.608, 2.833, 22.552], [6.085, 6.405, 21.56], [6.96, 1.984, 19.949], [4.229, 5.999, 19.272], [2.186, 2.63, 22.387], [1.65, 2.53, 15.314], [2.938, 0.702, 22.214], [6.26, 8.037, 23.622], [4.516, 8.238, 17.193], [8.592, 6.275, 18.697], [1.792, 3.568, 20.078], [6.58, 0.422, 21.835], [4.82, 4.254, 22.489], [7.822, 5.982, 16.394], [3.708, 6.698, 24.014], [3.075, 4.227, 21.578], [9.991, 0.786, 16.456], [7.27, 10.428, 19.869], [8.743, 9.424, 22.913], [10.087, 0.958, 22.357], [9.908, 2.622, 19.418], [9.099, 2.554, 24.591], [6.741, 7.149, 18.505], [2.035, 5.793, 21.98], [4.655, 1.444, 23.038], [8.224, 4.226, 15.632], [7.258, 8.937, 11.562], [8.376, 1.082, 23.473], [3.595, 0.044, 15.895], [10.431, 9.472, 21.634], [8.501, 4.209, 23.687], [1.585, 0.953, 20.474], [0.813, 8.121, 20.314], [7.363, 0.546, 17.792], [2.658, 7.826, 22.77], [1.653, 9.757, 22.518], [8.036, 2.791, 18.48], [1.528, 0.604, 16.305], [9.027, 9.11, 11.038], [5.832, 9.899, 13.515], [1.093, 9.829, 14.648], [8.683, 1.983, 12.516], [5.441, 9.625, 19.147], [0.258, 0.579, 18.923], [8.956, 9.3, 14.467], [2.939, 8.02, 15.198], [4.469, 3.001, 15.676], [5.787, 4.903, 19.886], [5.081, 3.02, 11.875], [4.675, 5.628, 16.669], [6.596, 9.202, 16.041], [1.416, 3.014, 12.764]]}, "run_times": ["melt and quench of 2 cells with the learned potential PET-MAD, 64 runs (158 atoms): 1,966 to 4,964 s each on 4 vCPUs (AMD EPYC, Intel Xeon).", "r²SCAN relaxation, 126 runs (158 atoms): 101 to 1,729 s each on 16 vCPUs (AMD EPYC, Intel Xeon).", "HSE06 single point, 4 runs (158 atoms): 410 to 620 s each on 16 vCPUs (AMD EPYC)."]}